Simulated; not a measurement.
{"formula": "KPdCmO3", "space_group": "C2/m", "property": "refractive index and optical absorption", "method": {"name": "r²SCAN by independent particles, moved to HSE06's gap, without excitons, local fields, phonons or spin–orbit coupling", "program": "dft", "known_error": "We have no test on magnets, and in our tests on 54 other crystals with direct gaps over 1.2 eV, it missed the refractive index measured below the gap by 3% on average."}, "notes": ["Spin–orbit coupling, which is left out, narrows the band gap by an estimated 0.10 eV, and may move the onsets by as much.", "The onsets share the error of HSE06's gap. We have no test on such magnets, and in our tests on four magnetic dioxides of actinides HSE06 missed the measured gap by 0.3 eV on average.", "Coordinates of k are in the reciprocal axes of the conventional cell.", "The remaining notes are on the crystal's structure and ground state.", "Nearly all the compounds of Cm from which the hull is built are copies of like elements' compounds, so a missing competing phase is likelier than usual.", "With spin–orbit coupling a gap in r²SCAN is usually too narrow, so it needn't be nearer the real one than the gap without.", "r²SCAN can choose the wrong magnetic order, or give one to a crystal that really has none."], "caution": "Some of these results are doubtful; see the notes after them.", "values": {"refractive_index_at_long_wavelengths": 2.22, "electronic_permittivity": 4.93, "refractive_index_at_589_nm": 2.34, "refractive_index_at_589_nm_by_polarisation": {"at 4° from c": 2.09, "nearly perpendicular to the bc plane": 2.44, "along b": 2.49}, "birefringence_at_long_wavelengths": 0.298, "birefringence_at_589_nm": 0.402, "abbe_number": null, "onset_of_direct_absorption_at_1_per_μm_eV": 2.59, "onset_above_band_gap_eV": 0.31, "onset_of_direct_absorption_at_10_per_μm_eV": 3.41, "direct_absorption_at_589_nm_per_μm": 0, "efficiency_of_an_ideal_solar_cell_0.5_μm_thick_by_direct_absorption_percent": 9.3}, "structure": {"cell": {"a": 13.19, "b": 3.94, "c": 7.379, "beta": 104.9}, "sites": [["K", "4i", 0.1433, 0, 0.0648], ["Pd", "4i", 0.4932, 0, 0.7263], ["Cm", "4i", 0.1498, 0, 0.5793], ["O", "4i", 0.0066, 0, 0.3073], ["O", "4i", 0.3312, 0, 0.6351], ["O", "4i", 0.3477, 0, 0.2228]], "relaxed_in": "r²SCAN", "starting_structure": "a guess, made by putting other elements into another crystal's structure, with its cell estimated from like compounds, by learned potentials and a fit to DFT's volumes"}, "ground_state": {"method": "r²SCAN", "program": "dft", "energy_above_hull_meV_per_atom": 0, "magnetic_order": "antiferromagnetic"}, "notes_on_the_results": {"notes": ["Every transition is moved up by 1.46 eV, which makes the least direct gap 2.38 eV, as in HSE06. The band gap in HSE06 is 2.28 eV, and without phonons nothing is absorbed between the two.", "The transition across r²SCAN's least direct gap, at the zone-boundary point k = (1, 0, 0), is forbidden or nearly so: its Kane energy 2|p|²/m is under 0.01 eV. The first transition at that point whose mean Kane energy is 1 eV or more lies 1.53 eV higher.", "Some polarisation reaches 1 per μm at 2.56 eV, and at 3.27 eV all of them do, a spread of 0.71 eV. The first polarisation lies along b and the last at 5° from c, 90° apart.", "Up to 9 eV, the mean ε₂, smoothed by 0.1 eV, has peaks of 4.3 at 4.0 eV, 3.8 at 4.7 eV, 3.8 at 5.8 eV and 6.7 at 7.3 eV.", "The mean index rises by 0.1530 from 656 to 486 nm, for an Abbe number of 8.8, which doesn't count, since the crystal absorbs at or near those wavelengths.", "Sunlight (AM1.5G) offers 9.2 mA/cm² above the band gap of 2.28 eV, of which a film 500 nm thick on a mirror, with no reflection at its front, absorbs 5.1 by direct transitions. With only the radiative loss of a perfect absorber with that gap, a film's efficiency would be 9.3%. That is as uncertain as the absorption near the edge.", "The shift exceeds the gap that it corrects, so the strength of the absorption near the edge is uncertain. Where that absorption is strong, the index is uncertain too, even at long wavelengths. In a magnet one shift for all transitions is crude, and those within an ion's own shell, which colour many such crystals, are missing. If p, d or f levels of Cm form a band edge, spin–orbit coupling mixes them, which can brighten a weak or forbidden transition, though not one that parity forbids, and can shrink the spread between polarisations. r²SCAN misplaces the f levels of Cm, so the transitions from or to them are unreliable.", "The remaining notes are on the crystal's structure and ground state.", "At its size, the gap in r²SCAN is typically 20 to 40% too narrow, by our tests, and can be under half the real one."]}, "run_times": {"this_property": ["HSE06 single point with band energies (12 atoms, 36 k-points, bands at 4 k-points, spin-polarised): 2.0 min on 16 vCPUs (Intel Xeon).", "r²SCAN single point with independent-particle optics, 2 runs (12 atoms, 225 k-points, spin-polarised): 94 s (1 k-point for the optics, 51 empty bands) and 4.2 min (73 empty bands, k·p interpolation between the k-points) on 16 vCPUs.", "Together these used 2.1 vCPU-hours."]}}